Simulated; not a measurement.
{"formula": "BaSn2O3", "space_group": "C2/c", "property": "electronic permittivity and Born charges", "method": {"name": "HSE06 perturbation theory, with the ions held, on the structure from r²SCAN", "program": "dft", "known_error": "In our tests of HSE06 on 19 crystals without moments, the electronic permittivity was typically 2% from the measured one, and at worst 35% too low."}, "notes": ["Those differ slightly, which adds to the error of any difference between the runs, and can by itself fail a check.", "The indices and the reflectance, at normal incidence, hold well below the gap and above the vibrations, and the polarisability is by Clausius and Mossotti's relation. A single permittivity is a mean over directions, and the single index and the reflectance follow from the mean electronic permittivity. The principal indices are listed lowest first, and the birefringence is their spread.", "Tensors have x along a and y in the plane of a and b, and a Born tensor is that of the atom at its site's listed position, with a row for each direction of the field. An element's sites are numbered in the structure's order.", "The structure's stability wasn't tested in HSE06.", "The values leave out spin–orbit coupling.", "The remaining notes are on the crystal's structure and ground state.", "The gap in r²SCAN is typically 20 to 30% too narrow, by our tests."], "caution": "Some of these results are doubtful; see the notes after them.", "structure": {"cell": {"a": 5.69, "b": 10.822, "c": 8.15, "beta": 90.79}, "sites": [["Ba", "4e", 0, 0.0126, 0.25], ["Sn", "8f", 0.0063, 0.3238, 0.5065], ["O", "4e", 0, 0.6283, 0.25], ["O", "8f", 0.1341, 0.1419, 0.5191]], "relaxed_in": "r²SCAN", "starting_structure": "a calculated one from the Open Quantum Materials Database"}, "values": {"electronic_permittivity": 5.13, "refractive_index": 2.27, "principal_refractive_indices": [2.215, 2.237, 2.342], "birefringence": 0.127, "reflectance_below_the_gap": 0.15, "electronic_polarisability_Å3_per_formula_unit": 17.4, "electronic_permittivity_tensor": [[5.27, 0, -0.28], [0, 5.01, 0], [-0.28, 0, 5.12]], "born_charges_e": [{"site": "Ba", "mean": 2.89, "tensor": [[2.49, 0, -0.04], [0, 3.1, 0], [-0.03, 0, 3.08]]}, {"site": "Sn", "mean": 2.26, "tensor": [[2.87, -0.58, 0.06], [-0.12, 1.69, 0.28], [-0.31, 0.43, 2.23]]}, {"site": "O1", "mean": -2.52, "tensor": [[-1.46, 0, 0.31], [0, -1.4, 0], [-0.32, 0, -4.7]]}, {"site": "O2", "mean": -2.45, "tensor": [[-3.39, 0.4, -0.19], [0.03, -2.54, 0.2], [0.49, -0.12, -1.42]]}]}, "ground_state": {"method": "r²SCAN", "program": "dft", "energy_above_hull_meV_per_atom": 83, "magnetic_order": "none"}, "notes_on_the_results": {"notes": ["Where the gap without exact exchange is narrow or closed, as it is here, HSE06's electronic permittivity can be far off.", "The remaining notes are on the crystal's structure and ground state.", "The crystal's relaxation began in space group P-1 with 12 atoms in the primitive cell, and ended within 0.03 Å of the higher symmetry of space group C2/c."]}, "run_times": {"this_property": ["HSE06 single point (12 atoms, 18 k-points): 15 s on 16 vCPUs (AMD EPYC).", "HSE06 DFPT permittivity and Born charges with their ground state (12 atoms, 18 k-points): 7.5 min on 16 vCPUs (AMD EPYC).", "HSE06 DFPT permittivity and Born charges with their ground state (12 atoms, 75 k-points, 144-point k-mesh for the field's response in a reduced basis, 600-point k-mesh for the sum of the electric susceptibility, 12-point k-mesh for the exact exchange in that response): 47 min on 32 vCPUs (AMD EPYC).", "r²SCAN DFPT permittivity and Born charges with their ground state (12 atoms, 18 k-points): 46 s on 16 vCPUs (AMD EPYC).", "r²SCAN DFPT permittivity and Born charges with their ground state (12 atoms, 75 k-points, further k-points of its own for the field's response): 46 s on 16 vCPUs (AMD EPYC).", "Together these used 27 vCPU-hours."]}}